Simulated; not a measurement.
{"formula": "CsI", "space_group": "Pm-3m", "property": "relaxed structure and ground state", "method": {"name": "r²SCAN", "program": "VASP 6.6.1", "in_general": "The crystal is relaxed with density functional theory in VASP, a plane-wave PAW code, using r²SCAN, a meta-GGA functional, with spin. DFT starts from a learned potential's guess (PET-MAD or PET-OMat) where that lies near the starting structure, and from the starting structure too where the guess goes far. A few collinear magnetic orders are tried wherever a moment survives, and the relaxation keeps the starting symmetry unless such an order lowers it. All this is at 0 K, for perfectly ordered crystals, without zero-point energy, spin–orbit coupling, a Hubbard U or long-range dispersion forces. VASP gives the energies, forces and stresses, and our own optimiser moves the atoms and the cell, with the stress corrected for the finite cutoff.", "caveats": ["Spin–orbit coupling, which is left out, may narrow this gap. In our tests on 207 iodides, pooled over methods from PBE and r²SCAN to hybrids and G₀W₀, it took 0.2 eV off the gap in the median, and up to 0.5."]}, "values": {"volume_Å3_per_atom": 49.0, "density_g_per_cm3": 4.4, "formation_energy_eV_per_atom": -1.778, "cohesive_energy_eV_per_atom": 2.75, "band_gap_eV": 4.5, "least_direct_gap_eV": 4.59, "magnetic_order": "none"}, "structure": {"cell": {"a": 4.611}, "sites": [["Cs", "1a", 0, 0, 0], ["I", "1b", 0.5, 0.5, 0.5]], "relaxed_in": "r²SCAN", "starting_structure": "a measured one from the Crystallography Open Database", "before_relaxation": {"space_group": "Pm-3m", "cell": {"a": 4.567}, "sites": [["Cs", "1a", 0, 0, 0], ["I", "1b", 0.5, 0.5, 0.5]]}}, "measured": ["Measured at an unlisted temperature: a = 4.567 Å (Wyckoff, Crystal Structures, volume 1, 1963; COD 9008790). The relaxed volume is 2.9% larger."], "notes_on_the_results": {"notes": ["Relaxed CsI: space group Pm-3m, 2 atoms in the primitive cell, 49.00 Å³ per atom, 4.40 g/cm³", "Neighbours: Cs has 8 I at 3.99 Å [CsI₈ cube]. I has 8 Cs at 3.99 Å.", "Formation energy: −1.778 eV per atom, from bcc Cs (space group Im-3m) and solid I₂ (space group Cmce).", "Cohesive energy: 2.75 eV per atom, from free atoms. The elements' own are Cs 0.69, I 1.25. These all leave out spin–orbit coupling, which usually lowers a free atom's energy more than a bound one's, and so would probably lower the crystal's cohesive energy by up to about 0.16 eV per atom.", "Magnetism: no moments survive from a start with parallel spins.", "Band gap (r²SCAN): 4.50 eV, indirect, from M to Γ. The least direct gap is 4.59 eV, at Γ. Spin–orbit coupling, which is left out, may narrow this gap. In our tests on 207 iodides, pooled over methods from PBE and r²SCAN to hybrids and G₀W₀, it took 0.2 eV off the gap in the median, and up to 0.5."]}, "run_times": {"this_calculation": ["VASP, r²SCAN single point (2 atoms, 54 k-points, spin-polarised, light settings): 20 s on 4 vCPUs (Intel Xeon).", "The learned potential PET-OMat, finite-difference Hessian to precondition DFT's relaxation, 2 runs (2 atoms): 7 to 8 s each on 4 vCPUs.", "VASP, r²SCAN relaxation, 2 runs (2 atoms, 3 steps): 65 s (54 k-points) and 1.7 min (256 k-points) on 4 vCPUs (Intel Xeon).", "VASP, r²SCAN single point with band energies (2 atoms, 5×5×5 k-mesh, bands at 71 k-points): 60 s on 4 vCPUs (Intel Xeon).", "Together these used 17 vCPU-minutes."]}}